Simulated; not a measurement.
{"material": "amorphous Al₀.₉Ta₀.₁O₁.₆ on InGaSb₂", "family": "amorphous insulators on silicon, germanium and other cubic channels", "design": {"channel": "InGaSb2", "host": "Al", "guest": "Ta", "share": 0.1, "nitrogen": 0}, "what": "one periodic stack of amorphous Al₀.₉Ta₀.₁O₁.₆ and InGaSb₂(001), with two interfaces", "formula": "Al67Ga24In24Ta7O130Sb40", "method": "A stack is periodic, with two abrupt interfaces on InGaSb₂(001), and has no native oxide, interlayer, hydrogen or fixed charge. Both of the channel's faces end in Ga and In. The insulator has just enough extra anions to take the electrons of the faces' cut bonds. The channel is an unstrained, ordered cell of eight atoms, and not a random alloy. The insulator was melted and quenched between the faces by the learned potential PET-MAD, with every mass set to 25 u, under restraints that keep the channel whole, its back bonds free of anions, the anions apart and the film unpolarised. Then r²SCAN relaxed it for up to about eight steps at one k-point, with the channel's inner planes held, and lined up the two sides by the potentials at their atoms. The insulator's edges are medians over 6 cells of the glass alone, which PET-MAD quenched and r²SCAN relaxed. They are from PBE0 with 1/ε∞ of exact exchange, in one snapshot of PET-MAD's zero-point and 300 K vibrations. The channel's edges are HSE06's at r²SCAN's lattice, with the valence edge raised as spin–orbit coupling raises r²SCAN's. The code is our DFT code, but for the channel's lattice and spin–orbit shift and the glass's ε∞, which are VASP's.", "check_against_measurements": {"summary": "This method failed its check, against internal photoemission from one group on 12 channels and photoemission from seven groups on silicon. Between channels, a change in the insulator's conduction edge over the channel's valence edge was 0.68 eV off (root mean square), where 0.5 was allowed and predicting no change gives 0.70. A change of insulator was 0.69 eV off for electrons, against 0.64, and 0.87 for holes, against 0.92. Without silica, both were about twice as far off as predicting no change. Against internal photoemission, the conduction edges of insulators other than silica lay 0.5 eV too low on silicon, on average, and 0.5 eV too high on germanium. Barriers for holes were 0.7 eV too high on average, and Al₂O₃'s and HfO₂'s on silicon 0.9 to 2.3 eV too high. Nine of the alloy channels weren't compared, SiGe among them. The channel's gap, which the barrier for electrons subtracts, is unchecked, as are the density, the permittivity and the bonds.", "properties": {}}, "caveats": ["The potential feels no long-range field, and it sets where the ions near the interface end up, and so the interface's dipole. Melting eight pairs again in r²SCAN moved their mean barriers by up to 0.7 eV, and the standard errors leave that out.", "A stack has a gap if r²SCAN gives it over 0.3 eV at its one k-point. The others are averaged in, and the mean is unsound if they are the majority.", "By our own rule, a cell is partly crystallised if its cations' strongest Bragg peak is over half a perfect crystal's. Glassy ones have 0.15 to 0.4 of it, and some lie between.", "The hybrid's gaps of these glasses can miss those of real films by about 2 eV either way. Silica's is 9.9 eV against a measured 8.9 (Afanas'ev and Stesmans, 2000)."], "caution": "Some of these results are doubtful; see the notes after them.", "this_stack": {"electron_barrier_ev": 2.734, "hole_barrier_ev": 4.302, "r2scan_gap_at_one_k_point_ev": 0.677}, "mean_of_all_stacks": {"electron_barrier_ev": 3.207, "hole_barrier_ev": 3.828, "percent_with_a_gap": 100.0}, "partly_crystallised": false, "strongest_bragg_peak_of_the_cations": 0.159, "mean_atom_of_the_channel_faces": {"bonds_to_insulator_anions": 2.375, "bonds_to_insulator_cations": 0.562, "bonds_along_the_face": 0.0, "share_with_under_four_bonds": 0.062}, "largest_force_left_ev_angstrom": 0.8, "quench_ps": 14.1, "structure_from_learned_potential": {"lattice_angstrom": [[12.697, 0.0, 0.0], [0.0, 12.697, 0.0], [0.0, 0.0, 32.996]], "sites_fractional": [["Ga", 0.9736, 0.9882, 0.4872], ["In", 0.2951, 0.2654, 0.4752], ["Ga", 0.0508, 0.5571, 0.4775], ["In", 0.2847, 0.7755, 0.4567], ["Ga", 0.4957, 0.9802, 0.4531], ["In", 0.6873, 0.1982, 0.4728], ["Ga", 0.4871, 0.4752, 0.497], ["In", 0.7783, 0.7683, 0.4872], ["Sb", 0.1243, 0.3804, 0.4394], ["Sb", 0.3782, 0.126, 0.4192], ["Sb", 0.1013, 0.8781, 0.4325], ["Sb", 0.4028, 0.6074, 0.4323], ["Sb", 0.6012, 0.3739, 0.4335], ["Sb", 0.8854, 0.1326, 0.4379], ["Sb", 0.6374, 0.8519, 0.426], ["Sb", 0.8898, 0.6305, 0.4345], ["Ga", 0.0002, 0.2552, 0.3874], ["In", 0.2364, 0.9917, 0.3821], ["Ga", 0.0001, 0.7515, 0.383], ["In", 0.2524, 0.501, 0.3854], ["Ga", 0.5034, 0.2547, 0.3803], ["In", 0.7584, 0.0045, 0.3858], ["Ga", 0.5015, 0.7426, 0.3831], ["In", 0.7474, 0.496, 0.3871], ["Sb", 0.1164, 0.125, 0.3367], ["Sb", 0.3836, 0.375, 0.3367], ["Sb", 0.1164, 0.625, 0.3367], ["Sb", 0.3836, 0.875, 0.3367], ["Sb", 0.6164, 0.125, 0.3367], ["Sb", 0.8836, 0.375, 0.3367], ["Sb", 0.6164, 0.625, 0.3367], ["Sb", 0.8836, 0.875, 0.3367], ["Ga", 0.0, 0.0, 0.2886], ["In", 0.25, 0.25, 0.2886], ["Ga", 0.0, 0.5, 0.2886], ["In", 0.25, 0.75, 0.2886], ["Ga", 0.5, 0.0, 0.2886], ["In", 0.75, 0.25, 0.2886], ["Ga", 0.5, 0.5, 0.2886], ["In", 0.75, 0.75, 0.2886], ["Sb", 0.1164, 0.375, 0.2405], ["Sb", 0.3836, 0.125, 0.2405], ["Sb", 0.1164, 0.875, 0.2405], ["Sb", 0.3836, 0.625, 0.2405], ["Sb", 0.6164, 0.375, 0.2405], ["Sb", 0.8836, 0.125, 0.2405], ["Sb", 0.6164, 0.875, 0.2405], ["Sb", 0.8836, 0.625, 0.2405], ["Ga", 0.0, 0.25, 0.1924], ["In", 0.25, 0.0, 0.1924], ["Ga", 0.0, 0.75, 0.1924], ["In", 0.25, 0.5, 0.1924], ["Ga", 0.5, 0.25, 0.1924], ["In", 0.75, 0.0, 0.1924], ["Ga", 0.5, 0.75, 0.1924], ["In", 0.75, 0.5, 0.1924], ["Sb", 0.1164, 0.125, 0.1443], ["Sb", 0.3836, 0.375, 0.1443], ["Sb", 0.1164, 0.625, 0.1443], ["Sb", 0.3836, 0.875, 0.1443], ["Sb", 0.6164, 0.125, 0.1443], ["Sb", 0.8836, 0.375, 0.1443], ["Sb", 0.6164, 0.625, 0.1443], ["Sb", 0.8836, 0.875, 0.1443], ["Ga", 0.0019, 0.9973, 0.097], ["In", 0.2413, 0.2615, 0.0967], ["Ga", 0.0151, 0.4889, 0.0947], ["In", 0.251, 0.7481, 0.0955], ["Ga", 0.491, 0.0112, 0.1004], ["In", 0.7525, 0.254, 0.095], ["Ga", 0.4886, 0.5166, 0.0931], ["In", 0.7325, 0.7691, 0.0953], ["Sb", 0.1524, 0.4004, 0.041], ["Sb", 0.3869, 0.1408, 0.0529], ["Sb", 0.1084, 0.8673, 0.0512], ["Sb", 0.355, 0.6164, 0.0407], ["Sb", 0.6268, 0.3981, 0.0483], ["Sb", 0.9011, 0.1355, 0.0506], ["Sb", 0.5966, 0.9025, 0.0498], ["Sb", 0.8994, 0.6568, 0.0551], ["Ga", 0.076, 0.2269, 0.0043], ["In", 0.2531, 0.9977, 0.013], ["Ga", 0.9177, 0.7818, 0.99], ["In", 0.2978, 0.3181, 0.9436], ["Ga", 0.5211, 0.2537, 0.0064], ["In", 0.7249, 0.0621, 0.0057], ["Ga", 0.4313, 0.7946, 0.0047], ["In", 0.7596, 0.5538, 0.0052], ["Al", 0.7439, 0.6462, 0.6969], ["O", 0.4592, 0.5957, 0.6169], ["O", 0.8182, 0.5606, 0.8], ["O", 0.6614, 0.7732, 0.9037], ["Al", 0.2189, 0.3928, 0.7684], ["Al", 0.3875, 0.4781, 0.6328], ["O", 0.3241, 0.4269, 0.5863], ["O", 0.5976, 0.1473, 0.9809], ["Al", 0.5008, 0.6667, 0.6628], ["O", 0.4756, 0.9301, 0.712], ["O", 0.7218, 0.7607, 0.7787], ["O", 0.4442, 0.3691, 0.6587], ["O", 0.7842, 0.9379, 0.7617], ["O", 0.3881, 0.3771, 0.5089], ["O", 0.868, 0.368, 0.7195], ["O", 0.2637, 0.7821, 0.5184], ["Al", 0.5912, 0.153, 0.7498], ["O", 0.34, 0.886, 0.9744], ["O", 0.2117, 0.1272, 0.8967], ["Al", 0.0747, 0.0155, 0.7998], ["O", 0.4, 0.3612, 0.8882], ["O", 0.5476, 0.7649, 0.9734], ["Al", 0.1917, 0.209, 0.8542], ["Al", 0.5972, 0.1457, 0.8469], ["Al", 0.2633, 0.9265, 0.7724], ["O", 0.9013, 0.9014, 0.9015], ["O", 0.0725, 0.2698, 0.7393], ["O", 0.469, 0.3206, 0.9624], ["O", 0.1602, 0.6572, 0.8371], ["O", 0.1108, 0.3387, 0.6567], ["O", 0.6462, 0.1957, 0.5367], ["O", 0.9698, 0.2345, 0.5959], ["Al", 0.878, 0.8395, 0.6746], ["O", 0.1509, 0.8317, 0.5808], ["O", 0.0016, 0.8082, 0.6518], ["Al", 0.6339, 0.5563, 0.5481], ["Al", 0.8637, 0.5468, 0.8497], ["Al", 0.2337, 0.0367, 0.651], ["Al", 0.7555, 0.4447, 0.6276], ["O", 0.9486, 0.803, 0.7967], ["O", 0.5005, 0.5489, 0.6922], ["O", 0.5404, 0.6353, 0.78], ["Al", 0.1274, 0.0648, 0.9321], ["Al", 0.0062, 0.556, 0.6124], ["Al", 0.5046, 0.6897, 0.8298], ["O", 0.4609, 0.0291, 0.5627], ["Al", 0.9533, 0.157, 0.8315], ["Al", 0.5752, 0.0744, 0.5373], ["Al", 0.7277, 0.7477, 0.8599], ["O", 0.7355, 0.1505, 0.7535], ["Al", 0.7452, 0.4309, 0.9177], ["Al", 0.3584, 0.8808, 0.5296], ["O", 0.508, 0.4295, 0.7498], ["O", 0.4062, 0.1192, 0.9293], ["O", 0.5805, 0.2253, 0.7989], ["O", 0.9345, 0.2342, 0.874], ["O", 0.2573, 0.7424, 0.9124], ["Al", 0.2154, 0.521, 0.5936], ["O", 0.4097, 0.7662, 0.6631], ["O", 0.8121, 0.1047, 0.9486], ["O", 0.7579, 0.4699, 0.8675], ["Al", 0.8483, 0.8083, 0.7604], ["O", 0.0373, 0.5402, 0.6656], ["Al", 0.3885, 0.4621, 0.8513], ["O", 0.1034, 0.4645, 0.7928], ["Al", 0.0134, 0.0468, 0.6991], ["O", 0.0868, 0.455, 0.5878], ["Al", 0.3592, 0.8788, 0.6854], ["Al", 0.9177, 0.4777, 0.6855], ["O", 0.3512, 0.2069, 0.6031], ["O", 0.3064, 0.2058, 0.5328], ["O", 0.8005, 0.771, 0.636], ["Al", 0.1532, 0.9653, 0.5623], ["O", 0.1763, 0.4763, 0.7264], ["O", 0.3816, 0.7535, 0.842], ["Al", 0.4607, 0.2559, 0.627], ["Al", 0.8895, 0.9848, 0.9439], ["Al", 0.1533, 0.4586, 0.6748], ["Al", 0.3404, 0.1608, 0.7822], ["O", 0.4946, 0.0463, 0.8551], ["O", 0.9093, 0.4231, 0.6313], ["Al", 0.6068, 0.5098, 0.8636], ["O", 0.0583, 0.0582, 0.7507], ["O", 0.5883, 0.269, 0.7169], ["Ta", 0.7774, 0.6958, 0.5861], ["O", 0.9974, 0.5154, 0.8616], ["O", 0.0962, 0.1447, 0.8238], ["O", 0.713, 0.5601, 0.738], ["O", 0.8328, 0.0475, 0.575], ["O", 0.2864, 0.6264, 0.5676], ["O", 0.9924, 0.08, 0.926], ["Al", 0.0839, 0.7646, 0.8133], ["O", 0.6006, 0.9976, 0.7828], ["O", 0.8103, 0.5319, 0.9448], ["O", 0.9257, 0.9383, 0.7088], ["Al", 0.2395, 0.7049, 0.732], ["Al", 0.2784, 0.6791, 0.8678], ["O", 0.1499, 0.926, 0.927], ["O", 0.7379, 0.3501, 0.5893], ["Al", 0.5186, 0.3295, 0.9125], ["O", 0.6342, 0.7794, 0.5969], ["O", 0.2574, 0.5143, 0.6464], ["O", 0.9519, 0.0142, 0.8266], ["O", 0.629, 0.0689, 0.7038], ["O", 0.8336, 0.9415, 0.4948], ["Al", 0.6862, 0.6279, 0.7852], ["Al", 0.5415, 0.1031, 0.9336], ["O", 0.4405, 0.8081, 0.5648], ["Al", 0.786, 0.9453, 0.5457], ["O", 0.2638, 0.2607, 0.7583], ["O", 0.8988, 0.2323, 0.7913], ["O", 0.7197, 0.6523, 0.5291], ["Al", 0.6761, 0.8899, 0.8002], ["O", 0.727, 0.3671, 0.7822], ["Al", 0.1777, 0.7105, 0.5511], ["O", 0.5636, 0.8271, 0.8302], ["Al", 0.4206, 0.6634, 0.571], ["O", 0.1862, 0.697, 0.6825], ["O", 0.5672, 0.934, 0.6348], ["O", 0.0384, 0.8175, 0.8624], ["O", 0.0018, 0.2773, 0.9606], ["Al", 0.9384, 0.2558, 0.7394], ["Al", 0.9155, 0.8867, 0.8471], ["O", 0.0446, 0.9949, 0.5333], ["Al", 0.1588, 0.1614, 0.7379], ["O", 0.2191, 0.8948, 0.6566], ["Al", 0.549, 0.8905, 0.5837], ["O", 0.9029, 0.1362, 0.7119], ["O", 0.6061, 0.4403, 0.9127], ["Ta", 0.8829, 0.1309, 0.6166], ["O", 0.8201, 0.8123, 0.5523], ["O", 0.2503, 0.0636, 0.7638], ["O", 0.2056, 0.0553, 0.5995], ["Al", 0.6671, 0.835, 0.6479], ["O", 0.1179, 0.647, 0.6019], ["Al", 0.4794, 0.9802, 0.7607], ["Al", 0.7583, 0.2306, 0.7973], ["O", 0.3705, 0.0186, 0.6612], ["Al", 0.4405, 0.8975, 0.845], ["O", 0.5781, 0.2073, 0.8964], ["O", 0.7902, 0.3141, 0.9354], ["O", 0.4078, 0.888, 0.4797], ["O", 0.9736, 0.0467, 0.6446], ["Al", 0.0299, 0.8392, 0.917], ["O", 0.574, 0.0737, 0.4839], ["O", 0.6942, 0.5601, 0.5967], ["O", 0.2752, 0.9875, 0.537], ["Al", 0.5849, 0.3633, 0.787], ["O", 0.782, 0.726, 0.9679], ["O", 0.1497, 0.8947, 0.8003], ["Al", 0.5469, 0.4027, 0.697], ["Ta", 0.7837, 0.0344, 0.7178], ["O", 0.3412, 0.6238, 0.7449], ["O", 0.9799, 0.716, 0.9415], ["O", 0.1554, 0.113, 0.982], ["O", 0.6466, 0.9582, 0.551], ["O", 0.6524, 0.6384, 0.8403], ["O", 0.1504, 0.0964, 0.6871], ["Al", 0.0253, 0.3473, 0.6168], ["O", 0.3036, 0.4391, 0.8078], ["O", 0.2724, 0.5358, 0.8752], ["Ta", 0.1408, 0.4898, 0.8479], ["Ta", 0.1362, 0.7754, 0.6401], ["Al", 0.8164, 0.4685, 0.7574], ["O", 0.5012, 0.5932, 0.5353], ["O", 0.5436, 0.4177, 0.8319], ["O", 0.475, 0.5763, 0.8615], ["Al", 0.6558, 0.2317, 0.6709], ["Al", 0.324, 0.0978, 0.5687], ["O", 0.1194, 0.6855, 0.7617], ["O", 0.3204, 0.167, 0.8355], ["O", 0.8393, 0.6698, 0.8762], ["Ta", 0.6551, 0.8453, 0.9511], ["O", 0.7713, 0.1701, 0.6517], ["O", 0.9426, 0.5352, 0.7366], ["O", 0.5048, 0.3145, 0.5802], ["O", 0.4521, 0.1182, 0.7548], ["Ta", 0.8997, 0.2169, 0.9281], ["O", 0.5459, 0.1638, 0.6466], ["O", 0.7733, 0.8683, 0.8398], ["O", 0.6179, 0.4318, 0.5252], ["O", 0.6594, 0.3773, 0.6621], ["O", 0.6306, 0.7172, 0.6766], ["O", 0.3876, 0.9302, 0.7956], ["Al", 0.5157, 0.0285, 0.6703], ["Al", 0.073, 0.5551, 0.752], ["Al", 0.4611, 0.5643, 0.7454], ["O", 0.8005, 0.5464, 0.667], ["O", 0.7349, 0.1521, 0.8397], ["O", 0.2801, 0.8421, 0.7311], ["Al", 0.2805, 0.87, 0.9242], ["Al", 0.6333, 0.3214, 0.5597], ["O", 0.3456, 0.9395, 0.8835], ["O", 0.159, 0.3446, 0.86], ["O", 0.7759, 0.924, 0.973], ["O", 0.7554, 0.9264, 0.6746], ["O", 0.1028, 0.6372, 0.5156], ["Al", 0.3694, 0.314, 0.5599], ["O", 0.9798, 0.9028, 0.9724], ["Al", 0.8567, 0.6592, 0.9292], ["O", 0.8407, 0.7436, 0.7126], ["O", 0.5904, 0.9705, 0.9344], ["O", 0.9031, 0.6219, 0.5885], ["Al", 0.3616, 0.0829, 0.8812]]}, "structure_after_r2scan": {"lattice_angstrom": [[12.697, 0.0, 0.0], [0.0, 12.697, 0.0], [0.0, 0.0, 32.996]], "sites_fractional": [["Ga", 0.97, 0.9697, 0.4884], ["In", 0.291, 0.2518, 0.477], ["Ga", 0.0508, 0.5436, 0.4773], ["In", 0.2811, 0.7658, 0.4593], ["Ga", 0.4924, 0.966, 0.4528], ["In", 0.6859, 0.1795, 0.4752], ["Ga", 0.4934, 0.4472, 0.4968], ["In", 0.7728, 0.7517, 0.488], ["Sb", 0.1254, 0.3705, 0.4398], ["Sb", 0.3777, 0.1167, 0.4204], ["Sb", 0.1011, 0.8695, 0.4335], ["Sb", 0.4023, 0.6025, 0.4333], ["Sb", 0.6052, 0.3588, 0.4345], ["Sb", 0.884, 0.1228, 0.4403], ["Sb", 0.6359, 0.8406, 0.4258], ["Sb", 0.8916, 0.6244, 0.4351], ["Ga", 0.9963, 0.2499, 0.3877], ["In", 0.232, 0.9875, 0.3823], ["Ga", 0.9976, 0.7475, 0.3827], ["In", 0.2503, 0.4989, 0.386], ["Ga", 0.4977, 0.2493, 0.3805], ["In", 0.7555, 0.9997, 0.3864], ["Ga", 0.4947, 0.7369, 0.3825], ["In", 0.7464, 0.4937, 0.3879], ["Sb", 0.1164, 0.125, 0.3367], ["Sb", 0.3836, 0.375, 0.3367], ["Sb", 0.1164, 0.625, 0.3367], ["Sb", 0.3836, 0.875, 0.3367], ["Sb", 0.6164, 0.125, 0.3367], ["Sb", 0.8836, 0.375, 0.3367], ["Sb", 0.6164, 0.625, 0.3367], ["Sb", 0.8836, 0.875, 0.3367], ["Ga", 0.0, 0.0, 0.2886], ["In", 0.25, 0.25, 0.2886], ["Ga", 0.0, 0.5, 0.2886], ["In", 0.25, 0.75, 0.2886], ["Ga", 0.5, 0.0, 0.2886], ["In", 0.75, 0.25, 0.2886], ["Ga", 0.5, 0.5, 0.2886], ["In", 0.75, 0.75, 0.2886], ["Sb", 0.1164, 0.375, 0.2405], ["Sb", 0.3836, 0.125, 0.2405], ["Sb", 0.1164, 0.875, 0.2405], ["Sb", 0.3836, 0.625, 0.2405], ["Sb", 0.6164, 0.375, 0.2405], ["Sb", 0.8836, 0.125, 0.2405], ["Sb", 0.6164, 0.875, 0.2405], ["Sb", 0.8836, 0.625, 0.2405], ["Ga", 0.0, 0.25, 0.1924], ["In", 0.25, 0.0, 0.1924], ["Ga", 0.0, 0.75, 0.1924], ["In", 0.25, 0.5, 0.1924], ["Ga", 0.5, 0.25, 0.1924], ["In", 0.75, 0.0, 0.1924], ["Ga", 0.5, 0.75, 0.1924], ["In", 0.75, 0.5, 0.1924], ["Sb", 0.1164, 0.125, 0.1443], ["Sb", 0.3836, 0.375, 0.1443], ["Sb", 0.1164, 0.625, 0.1443], ["Sb", 0.3836, 0.875, 0.1443], ["Sb", 0.6164, 0.125, 0.1443], ["Sb", 0.8836, 0.375, 0.1443], ["Sb", 0.6164, 0.625, 0.1443], ["Sb", 0.8836, 0.875, 0.1443], ["Ga", 0.0038, 0.9949, 0.098], ["In", 0.2408, 0.2612, 0.0972], ["Ga", 0.0157, 0.4889, 0.095], ["In", 0.2526, 0.7457, 0.0961], ["Ga", 0.4928, 0.0086, 0.1006], ["In", 0.7528, 0.2533, 0.0945], ["Ga", 0.4866, 0.5154, 0.0935], ["In", 0.736, 0.7635, 0.0957], ["Sb", 0.144, 0.3919, 0.0403], ["Sb", 0.3792, 0.1321, 0.0526], ["Sb", 0.1014, 0.8576, 0.0518], ["Sb", 0.3494, 0.6076, 0.0411], ["Sb", 0.6178, 0.3886, 0.0466], ["Sb", 0.8913, 0.1209, 0.0499], ["Sb", 0.5917, 0.8907, 0.0501], ["Sb", 0.8994, 0.6562, 0.0519], ["Ga", 0.0583, 0.2134, 0.01], ["In", 0.2485, 0.9829, 0.015], ["Ga", 0.897, 0.7794, 0.9868], ["In", 0.3134, 0.2258, 0.9355], ["Ga", 0.5134, 0.24, 0.0072], ["In", 0.7145, 0.0413, 0.005], ["Ga", 0.4268, 0.7849, 0.0059], ["In", 0.7531, 0.5412, 0.0072], ["Al", 0.7405, 0.6221, 0.6949], ["O", 0.4577, 0.5743, 0.617], ["O", 0.8052, 0.5343, 0.8003], ["O", 0.6399, 0.7567, 0.9017], ["Al", 0.1826, 0.3536, 0.7682], ["Al", 0.3904, 0.4564, 0.638], ["O", 0.3278, 0.4033, 0.5902], ["O", 0.5877, 0.135, 0.9809], ["Al", 0.4918, 0.6439, 0.6632], ["O", 0.4642, 0.9065, 0.7143], ["O", 0.7089, 0.7312, 0.7792], ["O", 0.4405, 0.3374, 0.6608], ["O", 0.7748, 0.9079, 0.759], ["O", 0.3888, 0.3568, 0.5113], ["O", 0.8765, 0.346, 0.7198], ["O", 0.2679, 0.7648, 0.5212], ["Al", 0.5923, 0.114, 0.7519], ["O", 0.3341, 0.8734, 0.9738], ["O", 0.1952, 0.1477, 0.9077], ["Al", 0.0557, 0.9945, 0.8025], ["O", 0.382, 0.3251, 0.8877], ["O", 0.5386, 0.7518, 0.9726], ["Al", 0.1761, 0.1833, 0.8562], ["Al", 0.6181, 0.1411, 0.85], ["Al", 0.2481, 0.9035, 0.7729], ["O", 0.8866, 0.8884, 0.9006], ["O", 0.0801, 0.2523, 0.7476], ["O", 0.4457, 0.2924, 0.9603], ["O", 0.1374, 0.632, 0.8393], ["O", 0.103, 0.3179, 0.6609], ["O", 0.6449, 0.1688, 0.539], ["O", 0.9691, 0.212, 0.5976], ["Al", 0.8744, 0.8129, 0.6753], ["O", 0.1505, 0.8094, 0.5826], ["O", 0.9962, 0.7848, 0.6515], ["Al", 0.6356, 0.5299, 0.5486], ["Al", 0.8485, 0.5209, 0.8501], ["Al", 0.2304, 0.0153, 0.6516], ["Al", 0.7544, 0.4161, 0.6291], ["O", 0.9338, 0.7761, 0.7985], ["O", 0.4805, 0.5193, 0.69], ["O", 0.5314, 0.5999, 0.7779], ["Al", 0.1169, 0.0559, 0.937], ["Al", 0.0089, 0.5337, 0.6119], ["Al", 0.4903, 0.6446, 0.8272], ["O", 0.4535, 0.9996, 0.5607], ["Al", 0.9106, 0.1304, 0.8362], ["Al", 0.5716, 0.0486, 0.5377], ["Al", 0.7083, 0.7195, 0.8596], ["O", 0.7377, 0.1179, 0.7532], ["Al", 0.7346, 0.4118, 0.9209], ["Al", 0.3616, 0.8681, 0.5319], ["O", 0.502, 0.4007, 0.7498], ["O", 0.4077, 0.0951, 0.9231], ["O", 0.6011, 0.1958, 0.799], ["O", 0.9257, 0.2168, 0.8775], ["O", 0.2423, 0.7314, 0.911], ["Al", 0.22, 0.4973, 0.5954], ["O", 0.3993, 0.7414, 0.6655], ["O", 0.8004, 0.0861, 0.9485], ["O", 0.7468, 0.4428, 0.8697], ["Al", 0.8351, 0.7787, 0.7617], ["O", 0.0344, 0.5207, 0.6655], ["Al", 0.3526, 0.4328, 0.8536], ["O", 0.0733, 0.4413, 0.7934], ["Al", 0.013, 0.0257, 0.6997], ["O", 0.0911, 0.4304, 0.59], ["Al", 0.3496, 0.8552, 0.6869], ["Al", 0.9169, 0.4556, 0.6847], ["O", 0.3473, 0.179, 0.6047], ["O", 0.3009, 0.1883, 0.5344], ["O", 0.795, 0.732, 0.6397], ["Al", 0.1477, 0.9422, 0.5632], ["O", 0.1615, 0.4534, 0.7287], ["O", 0.3631, 0.7051, 0.8414], ["Al", 0.4569, 0.2261, 0.6284], ["Al", 0.8819, 0.9699, 0.9435], ["Al", 0.1492, 0.4396, 0.6763], ["Al", 0.336, 0.1355, 0.7845], ["O", 0.5229, 0.0436, 0.8575], ["O", 0.9085, 0.3999, 0.6313], ["Al", 0.599, 0.4753, 0.8624], ["O", 0.0582, 0.0365, 0.7525], ["O", 0.5857, 0.236, 0.7199], ["Ta", 0.7789, 0.6696, 0.5864], ["O", 0.9789, 0.4883, 0.864], ["O", 0.0824, 0.1097, 0.8312], ["O", 0.7068, 0.5369, 0.7363], ["O", 0.8286, 0.0268, 0.5769], ["O", 0.287, 0.6011, 0.5674], ["O", 0.9836, 0.0664, 0.9294], ["Al", 0.0694, 0.7432, 0.8141], ["O", 0.5921, 0.9681, 0.7824], ["O", 0.8049, 0.5121, 0.9462], ["O", 0.9233, 0.9178, 0.708], ["Al", 0.2312, 0.6803, 0.7336], ["Al", 0.2521, 0.6511, 0.8701], ["O", 0.1506, 0.9239, 0.9244], ["O", 0.7372, 0.3123, 0.5943], ["Al", 0.5096, 0.3153, 0.9114], ["O", 0.6357, 0.7533, 0.5976], ["O", 0.257, 0.4912, 0.6493], ["O", 0.9283, 0.9898, 0.8253], ["O", 0.6256, 0.0354, 0.705], ["O", 0.8308, 0.9204, 0.4965], ["Al", 0.6756, 0.5975, 0.7838], ["Al", 0.5497, 0.0876, 0.9318], ["O", 0.4417, 0.7829, 0.5651], ["Al", 0.7847, 0.9238, 0.5473], ["O", 0.2637, 0.2352, 0.7609], ["O", 0.8972, 0.2119, 0.7916], ["O", 0.7193, 0.6291, 0.53], ["Al", 0.6627, 0.8591, 0.7987], ["O", 0.726, 0.345, 0.7774], ["Al", 0.1806, 0.6895, 0.5519], ["O", 0.543, 0.788, 0.8269], ["Al", 0.4213, 0.6379, 0.5698], ["O", 0.1785, 0.6745, 0.6842], ["O", 0.5619, 0.9044, 0.6361], ["O", 0.0262, 0.8017, 0.863], ["O", 0.9968, 0.263, 0.9628], ["Al", 0.9434, 0.2353, 0.7413], ["Al", 0.8982, 0.8625, 0.8472], ["O", 0.0362, 0.9708, 0.5359], ["Al", 0.1609, 0.1351, 0.7397], ["O", 0.2114, 0.874, 0.6592], ["Al", 0.5494, 0.8623, 0.5842], ["O", 0.9087, 0.117, 0.7137], ["O", 0.5931, 0.4256, 0.9151], ["Ta", 0.8793, 0.1103, 0.618], ["O", 0.8191, 0.791, 0.5551], ["O", 0.2517, 0.0389, 0.7633], ["O", 0.1993, 0.0324, 0.6006], ["Al", 0.6638, 0.8061, 0.6483], ["O", 0.1208, 0.6239, 0.603], ["Al", 0.4672, 0.9532, 0.7632], ["Al", 0.7567, 0.2117, 0.7926], ["O", 0.3659, 0.9939, 0.6622], ["Al", 0.4153, 0.8346, 0.8418], ["O", 0.5865, 0.2006, 0.899], ["O", 0.78, 0.2972, 0.9407], ["O", 0.4056, 0.8761, 0.4811], ["O", 0.9715, 0.027, 0.6451], ["Al", 0.0192, 0.8261, 0.9167], ["O", 0.572, 0.0558, 0.4847], ["O", 0.6981, 0.5302, 0.5967], ["O", 0.2669, 0.9683, 0.5371], ["Al", 0.5857, 0.3338, 0.7849], ["O", 0.7652, 0.7067, 0.9639], ["O", 0.1352, 0.8738, 0.8012], ["Al", 0.5422, 0.3675, 0.6981], ["Ta", 0.7853, 0.0088, 0.7157], ["O", 0.3314, 0.5977, 0.7473], ["O", 0.965, 0.7034, 0.9401], ["O", 0.1551, 0.1087, 0.9852], ["O", 0.6442, 0.9337, 0.5521], ["O", 0.6348, 0.6066, 0.8406], ["O", 0.1487, 0.0773, 0.6885], ["Al", 0.0251, 0.3242, 0.6184], ["O", 0.2663, 0.4117, 0.8106], ["O", 0.2504, 0.51, 0.8787], ["Ta", 0.1195, 0.4616, 0.8478], ["Ta", 0.1318, 0.7525, 0.641], ["Al", 0.8129, 0.4483, 0.7554], ["O", 0.5038, 0.5663, 0.5352], ["O", 0.5587, 0.3684, 0.834], ["O", 0.4589, 0.5269, 0.8559], ["Al", 0.6529, 0.2016, 0.6731], ["Al", 0.3153, 0.0768, 0.5686], ["O", 0.1107, 0.6645, 0.7635], ["O", 0.3103, 0.1297, 0.8389], ["O", 0.8215, 0.6453, 0.8759], ["Ta", 0.6514, 0.8218, 0.9506], ["O", 0.7697, 0.1356, 0.6575], ["O", 0.9322, 0.5211, 0.7354], ["O", 0.5037, 0.2849, 0.5824], ["O", 0.4511, 0.0937, 0.7607], ["Ta", 0.8917, 0.2026, 0.9313], ["O", 0.543, 0.1349, 0.6486], ["O", 0.7557, 0.8407, 0.8396], ["O", 0.6211, 0.4025, 0.5287], ["O", 0.6565, 0.3479, 0.665], ["O", 0.6216, 0.6904, 0.6777], ["O", 0.3733, 0.903, 0.7981], ["Al", 0.5113, 0.9993, 0.6715], ["Al", 0.061, 0.536, 0.7528], ["Al", 0.4481, 0.5331, 0.7436], ["O", 0.796, 0.5176, 0.6675], ["O", 0.7575, 0.1384, 0.84], ["O", 0.2712, 0.817, 0.7332], ["Al", 0.275, 0.8569, 0.924], ["Al", 0.6331, 0.2925, 0.5629], ["O", 0.3568, 0.911, 0.8814], ["O", 0.1397, 0.3178, 0.8607], ["O", 0.7816, 0.8968, 0.9757], ["O", 0.7548, 0.8987, 0.6724], ["O", 0.1021, 0.6223, 0.516], ["Al", 0.3692, 0.2929, 0.5617], ["O", 0.9816, 0.8881, 0.968], ["Al", 0.8482, 0.6374, 0.9285], ["O", 0.8349, 0.7192, 0.7138], ["O", 0.6008, 0.9587, 0.9374], ["O", 0.9066, 0.5994, 0.5881], ["Al", 0.3927, 0.0472, 0.8727]]}, "definitions": "The barrier for holes is the channel's valence edge less the insulator's, and that for electrons is the insulator's conduction edge less the channel's. By our own rule, the glass's valence edge passes over one filled level for every 20 anions, which in oxides usually puts it 0.2 to 0.7 eV under the highest, and with nitrogen can put it further. Its conduction edge passes over up to as many empty levels that are spread over fewer than ten atoms.", "notes_on_the_results": {"caveats": ["The channel has next to no gap in this calculation, and any that the real one has would lower the barrier for electrons."]}, "run_times": ["r²SCAN and HSE06 on the channel's crystal in our DFT code (8 atoms): 296 s on 16 vCPUs (Intel Xeon).", "melt, quench and vibrations of the glass with PET-MAD, 6 runs (120 atoms): 1,662 to 2,682 s each on 4 vCPUs (AMD EPYC).", "r²SCAN relaxation of the glass in our DFT code, 6 runs (120 atoms): 97 to 299 s each on 16 vCPUs (AMD EPYC, Intel Xeon).", "levels of the glass in our DFT code, once with HSE06 and twice with dielectric-dependent PBE0, 6 runs (120 atoms): 149 to 371 s each on 16 vCPUs (AMD EPYC, Intel Xeon).", "melt and quench of the insulator on the channel with PET-MAD, 10 runs (292 atoms): 1,198 to 2,751 s each on 16 vCPUs (AMD EPYC).", "r²SCAN relaxation of the stack in our DFT code, 10 runs (292 atoms): 301 to 688 s each on 16 vCPUs (AMD EPYC, Intel Xeon)."]}